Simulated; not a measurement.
{"material": "amorphous Mg₀.₈B₀.₂O₀.₈N₀.₂ on Ge", "family": "amorphous insulators on silicon, germanium and other cubic channels", "design": {"channel": "Ge", "host": "Mg", "guest": "B", "share": 0.2, "nitrogen": 0.2}, "what": "one cell of amorphous Mg₀.₈B₀.₂O₀.₈N₀.₂", "formula": "Mg56B14N14O56", "method": "Quenched from the melt with the learned potential PET-MAD, which also gave the vibrations, and relaxed with its cell in r²SCAN (our DFT code). The gap with vibrations is from one snapshot, so its difference from the gap at rest is noisy. A gap is at Γ. It passes over one filled level for every 20 anions, and up to as many empty ones that are spread over fewer than ten atoms. The optical permittivity is from r²SCAN in VASP.", "check_against_measurements": {"summary": "This method failed its check, against internal photoemission from one group on 12 channels and photoemission from seven groups on silicon. Between channels, a change in the insulator's conduction edge over the channel's valence edge was 0.68 eV off (root mean square), where 0.5 was allowed and predicting no change gives 0.70. A change of insulator was 0.69 eV off for electrons, against 0.64, and 0.87 for holes, against 0.92. Without silica, both were about twice as far off as predicting no change. Against internal photoemission, the conduction edges of insulators other than silica lay 0.5 eV too low on silicon, on average, and 0.5 eV too high on germanium. Barriers for holes were 0.7 eV too high on average, and Al₂O₃'s and HfO₂'s on silicon 0.9 to 2.3 eV too high. Nine of the alloy channels weren't compared, SiGe among them. The channel's gap, which the barrier for electrons subtracts, is unchecked, as are the density, the permittivity and the bonds.", "properties": {}}, "caveats": ["By our own rule, a cell is partly crystallised if its cations' strongest Bragg peak is over half a perfect crystal's. Glassy ones have 0.15 to 0.4 of it, and some lie between.", "The hybrid's gaps of these glasses can miss those of real films by about 2 eV either way. Silica's is 9.9 eV against a measured 8.9 (Afanas'ev and Stesmans, 2000)."], "quench_ps": 14.7, "partly_crystallised": false, "density_g_cm3": 2.607, "optical_permittivity_zz": 2.939, "gap_ev": {"r2scan": 2.786, "hse06": 3.627, "dielectric_dependent_pbe0": 5.095, "dielectric_dependent_pbe0_with_vibrations": 4.999}, "cations": {"B": {"anions_around": 2.714, "median_bond_angstrom": 1.376}, "Mg": {"anions_around": 4.411, "median_bond_angstrom": 2.028}}, "largest_force_left_ev_angstrom": 0.065, "structure_from_learned_potential": {"lattice_angstrom": [[11.816, 0.0, 0.0], [0.0, 11.816, 0.0], [0.0, 0.0, 11.816]], "sites_fractional": [["Mg", 0.2724, 0.2794, 0.449], ["Mg", 0.2324, 0.9541, 0.7834], ["O", 0.7852, 0.9723, 0.9259], ["O", 0.564, 0.2879, 0.2382], ["Mg", 0.5053, 0.007, 0.1169], ["Mg", 0.8936, 0.1901, 0.7663], ["B", 0.546, 0.5981, 0.1751], ["Mg", 0.8621, 0.1111, 0.4333], ["O", 0.1548, 0.3377, 0.9306], ["O", 0.3399, 0.8363, 0.797], ["O", 0.5537, 0.5444, 0.607], ["Mg", 0.0273, 0.9789, 0.6755], ["O", 0.5884, 0.0, 0.2688], ["O", 0.4411, 0.6028, 0.2241], ["O", 0.8401, 0.5772, 0.1237], ["O", 0.74, 0.4871, 0.5614], ["N", 0.886, 0.2843, 0.4456], ["Mg", 0.8094, 0.9476, 0.5883], ["Mg", 0.0238, 0.1064, 0.1925], ["Mg", 0.4593, 0.8523, 0.9291], ["B", 0.7787, 0.6208, 0.8761], ["O", 0.3505, 0.1901, 0.334], ["B", 0.3775, 0.4443, 0.7753], ["O", 0.4305, 0.0154, 0.9622], ["Mg", 0.1103, 0.4043, 0.2845], ["N", 0.8103, 0.5151, 0.8288], ["Mg", 0.7097, 0.8081, 0.8364], ["Mg", 0.5961, 0.0476, 0.8715], ["O", 0.6294, 0.6641, 0.2227], ["B", 0.3304, 0.0864, 0.2911], ["Mg", 0.5041, 0.3318, 0.9043], ["N", 0.404, 0.473, 0.8787], ["O", 0.7935, 0.8186, 0.1563], ["B", 0.2756, 0.8969, 0.3008], ["Mg", 0.3918, 0.7521, 0.1443], ["Mg", 0.8529, 0.9436, 0.2585], ["Mg", 0.1143, 0.5998, 0.7388], ["O", 0.0744, 0.9243, 0.8429], ["Mg", 0.3211, 0.4943, 0.2928], ["Mg", 0.7147, 0.6717, 0.0613], ["Mg", 0.9956, 0.6224, 0.0133], ["Mg", 0.1351, 0.2885, 0.0959], ["Mg", 0.4478, 0.2627, 0.6353], ["O", 0.8034, 0.3827, 0.1465], ["Mg", 0.8252, 0.1108, 0.0331], ["Mg", 0.8633, 0.5162, 0.4433], ["Mg", 0.6882, 0.257, 0.7922], ["O", 0.0245, 0.9562, 0.2718], ["O", 0.1713, 0.5424, 0.3523], ["N", 0.6654, 0.3228, 0.9624], ["Mg", 0.9087, 0.4561, 0.7039], ["O", 0.5268, 0.8419, 0.1], ["N", 0.6528, 0.6514, 0.8775], ["Mg", 0.1407, 0.6933, 0.309], ["O", 0.5888, 0.268, 0.5382], ["O", 0.5744, 0.8935, 0.8076], ["O", 0.8138, 0.314, 0.7003], ["Mg", 0.4997, 0.6017, 0.9389], ["O", 0.0036, 0.4552, 0.9871], ["Mg", 0.5256, 0.34, 0.3964], ["Mg", 0.0809, 0.9397, 0.429], ["Mg", 0.204, 0.7612, 0.582], ["Mg", 0.3003, 0.401, 0.0054], ["Mg", 0.3353, 0.0176, 0.5307], ["O", 0.1945, 0.8953, 0.0021], ["O", 0.748, 0.8559, 0.3726], ["O", 0.52, 0.8041, 0.4184], ["O", 0.1898, 0.98, 0.6219], ["O", 0.0568, 0.7557, 0.676], ["Mg", 0.1277, 0.5042, 0.5091], ["O", 0.3571, 0.0728, 0.1772], ["Mg", 0.97, 0.7124, 0.5435], ["O", 0.9737, 0.5429, 0.5669], ["Mg", 0.7497, 0.3135, 0.5503], ["Mg", 0.2725, 0.0477, 0.0321], ["O", 0.1276, 0.1262, 0.0574], ["N", 0.7459, 0.0904, 0.7588], ["N", 0.6417, 0.1163, 0.0476], ["Mg", 0.461, 0.8786, 0.6846], ["O", 0.9124, 0.4769, 0.2852], ["B", 0.6486, 0.2187, 0.0054], ["O", 0.3634, 0.4064, 0.6757], ["Mg", 0.1899, 0.1514, 0.6752], ["O", 0.0587, 0.4471, 0.7883], ["O", 0.3964, 0.2616, 0.005], ["N", 0.1066, 0.3332, 0.4629], ["O", 0.1045, 0.6744, 0.8923], ["O", 0.0389, 0.1383, 0.7348], ["O", 0.0367, 0.2703, 0.222], ["O", 0.6058, 0.4976, 0.4134], ["Mg", 0.6633, 0.1401, 0.2301], ["O", 0.8561, 0.9111, 0.7486], ["Mg", 0.8589, 0.8554, 0.0145], ["O", 0.0977, 0.7755, 0.4478], ["Mg", 0.6381, 0.3866, 0.1279], ["N", 0.8396, 0.1147, 0.2262], ["Mg", 0.8824, 0.2851, 0.2627], ["B", 0.9983, 0.3047, 0.4605], ["Mg", 0.8888, 0.6944, 0.2312], ["O", 0.3934, 0.6561, 0.4484], ["O", 0.7208, 0.0569, 0.5011], ["O", 0.8512, 0.6803, 0.3916], ["O", 0.4993, 0.0023, 0.5748], ["B", 0.0714, 0.4164, 0.8999], ["O", 0.3767, 0.41, 0.4317], ["O", 0.3837, 0.7064, 0.9876], ["O", 0.2409, 0.1095, 0.8367], ["O", 0.0391, 0.7059, 0.1684], ["O", 0.9549, 0.9999, 0.5216], ["Mg", 0.1023, 0.8591, 0.1551], ["Mg", 0.6163, 0.1102, 0.6208], ["O", 0.5739, 0.5346, 0.0826], ["B", 0.7991, 0.9971, 0.8098], ["O", 0.8097, 0.7848, 0.553], ["Mg", 0.0894, 0.1722, 0.8973], ["O", 0.9085, 0.2198, 0.933], ["B", 0.088, 0.9205, 0.9573], ["B", 0.8532, 0.4808, 0.1858], ["B", 0.7971, 0.774, 0.4388], ["N", 0.8505, 0.7145, 0.923], ["N", 0.2823, 0.9943, 0.3607], ["N", 0.2585, 0.8077, 0.2375], ["Mg", 0.6699, 0.546, 0.7318], ["B", 0.6295, 0.5093, 0.5264], ["Mg", 0.6361, 0.8409, 0.2292], ["N", 0.2597, 0.3847, 0.1726], ["Mg", 0.3901, 0.2596, 0.1777], ["N", 0.5241, 0.2042, 0.7808], ["Mg", 0.5951, 0.9611, 0.4329], ["Mg", 0.982, 0.7763, 0.8178], ["Mg", 0.3908, 0.1515, 0.8751], ["O", 0.3605, 0.8264, 0.5498], ["B", 0.4219, 0.7658, 0.472], ["Mg", 0.8472, 0.3861, 0.9563], ["O", 0.2253, 0.5917, 0.6143], ["Mg", 0.3758, 0.5306, 0.5543], ["Mg", 0.537, 0.6419, 0.3677], ["Mg", 0.248, 0.7493, 0.9107], ["O", 0.0009, 0.9264, 0.0326], ["O", 0.3142, 0.184, 0.5768]]}, "structure_after_r2scan": {"lattice_angstrom": [[11.693, -0.08, 0.136], [-0.08, 12.245, 0.235], [0.136, 0.235, 11.591]], "sites_fractional": [["Mg", 0.2711, 0.2818, 0.4447], ["Mg", 0.227, 0.9583, 0.7835], ["O", 0.7848, 0.981, 0.921], ["O", 0.563, 0.285, 0.2393], ["Mg", 0.5015, 0.0101, 0.1172], ["Mg", 0.8894, 0.1989, 0.7712], ["B", 0.5459, 0.5999, 0.1688], ["Mg", 0.8585, 0.1095, 0.4323], ["O", 0.1516, 0.3372, 0.9422], ["O", 0.3368, 0.847, 0.8005], ["O", 0.5585, 0.5434, 0.5992], ["Mg", 0.0163, 0.9963, 0.6752], ["O", 0.5883, 0.9955, 0.2684], ["O", 0.4403, 0.6013, 0.2212], ["O", 0.8429, 0.5808, 0.1317], ["O", 0.7435, 0.4834, 0.5527], ["N", 0.8858, 0.2746, 0.4477], ["Mg", 0.8094, 0.9258, 0.562], ["Mg", 0.0206, 0.1054, 0.2006], ["Mg", 0.4588, 0.8611, 0.9299], ["B", 0.7821, 0.6303, 0.8672], ["O", 0.3372, 0.1778, 0.3384], ["B", 0.3814, 0.4464, 0.7758], ["O", 0.4294, 0.0211, 0.9592], ["Mg", 0.1046, 0.4053, 0.2841], ["N", 0.8155, 0.5275, 0.8262], ["Mg", 0.7103, 0.815, 0.8165], ["Mg", 0.5894, 0.0552, 0.871], ["O", 0.6267, 0.6715, 0.2093], ["B", 0.3209, 0.0793, 0.2918], ["Mg", 0.5013, 0.3339, 0.906], ["N", 0.4059, 0.4767, 0.8798], ["O", 0.7933, 0.8294, 0.1593], ["B", 0.2739, 0.8933, 0.3005], ["Mg", 0.3925, 0.7512, 0.1452], ["Mg", 0.852, 0.9458, 0.2627], ["Mg", 0.1298, 0.5889, 0.751], ["O", 0.0651, 0.913, 0.8349], ["Mg", 0.3219, 0.4908, 0.29], ["Mg", 0.7173, 0.661, 0.0512], ["Mg", 0.9987, 0.6184, 0.0244], ["Mg", 0.148, 0.2753, 0.1078], ["Mg", 0.4501, 0.267, 0.6351], ["O", 0.8036, 0.3901, 0.1487], ["Mg", 0.8219, 0.11, 0.0322], ["Mg", 0.8715, 0.5175, 0.4378], ["Mg", 0.6823, 0.2596, 0.7906], ["O", 0.0236, 0.9538, 0.2719], ["O", 0.172, 0.541, 0.3499], ["N", 0.6642, 0.3248, 0.9644], ["Mg", 0.9141, 0.4599, 0.7063], ["O", 0.5188, 0.852, 0.0994], ["N", 0.6547, 0.6591, 0.8629], ["Mg", 0.1412, 0.6903, 0.3087], ["O", 0.596, 0.2683, 0.5356], ["O", 0.574, 0.9034, 0.803], ["O", 0.8155, 0.3256, 0.7087], ["Mg", 0.4994, 0.6072, 0.93], ["O", 0.001, 0.4566, 0.995], ["Mg", 0.5332, 0.3449, 0.3946], ["Mg", 0.085, 0.9335, 0.43], ["Mg", 0.2133, 0.7389, 0.5764], ["Mg", 0.2991, 0.4029, 0.0097], ["Mg", 0.3285, 0.0401, 0.5261], ["O", 0.1895, 0.8968, 0.9951], ["O", 0.7659, 0.8539, 0.3895], ["O", 0.5292, 0.7991, 0.4189], ["O", 0.1859, 0.9977, 0.6233], ["O", 0.0712, 0.7295, 0.681], ["Mg", 0.132, 0.4952, 0.512], ["O", 0.3529, 0.0725, 0.1766], ["Mg", 0.9796, 0.6992, 0.5517], ["O", 0.9776, 0.5372, 0.5618], ["Mg", 0.7561, 0.3178, 0.5549], ["Mg", 0.2665, 0.043, 0.0306], ["O", 0.1267, 0.1235, 0.065], ["N", 0.7388, 0.1061, 0.7594], ["N", 0.6384, 0.1205, 0.0495], ["Mg", 0.4553, 0.8857, 0.6828], ["O", 0.9248, 0.4687, 0.2835], ["B", 0.6467, 0.2219, 0.0081], ["O", 0.3696, 0.4052, 0.6779], ["Mg", 0.1872, 0.1561, 0.6798], ["O", 0.0611, 0.4442, 0.7948], ["O", 0.3884, 0.2643, 0.008], ["N", 0.1058, 0.3332, 0.4677], ["O", 0.114, 0.6655, 0.9026], ["O", 0.0329, 0.1423, 0.7405], ["O", 0.0401, 0.2637, 0.231], ["O", 0.6091, 0.4986, 0.4027], ["Mg", 0.6607, 0.1367, 0.2329], ["O", 0.8308, 0.9237, 0.7326], ["Mg", 0.8514, 0.8604, 0.0062], ["O", 0.1011, 0.7712, 0.449], ["Mg", 0.6374, 0.3888, 0.1269], ["N", 0.8382, 0.1148, 0.231], ["Mg", 0.8821, 0.2822, 0.2602], ["B", 0.9977, 0.2993, 0.4635], ["Mg", 0.8826, 0.7064, 0.2265], ["O", 0.3974, 0.6547, 0.4475], ["O", 0.7162, 0.0441, 0.4973], ["O", 0.8451, 0.6722, 0.3878], ["O", 0.4887, 0.0085, 0.5699], ["B", 0.0702, 0.4148, 0.9102], ["O", 0.3811, 0.4072, 0.43], ["O", 0.3888, 0.7094, 0.9864], ["O", 0.2341, 0.1077, 0.8443], ["O", 0.0389, 0.7095, 0.1699], ["O", 0.9556, 0.9975, 0.516], ["Mg", 0.0981, 0.8613, 0.1556], ["Mg", 0.6177, 0.1086, 0.6143], ["O", 0.5786, 0.5367, 0.0793], ["B", 0.7873, 0.0079, 0.8009], ["O", 0.8211, 0.7627, 0.5625], ["Mg", 0.0835, 0.1776, 0.9058], ["O", 0.9089, 0.2256, 0.9384], ["B", 0.0806, 0.9173, 0.9519], ["B", 0.8587, 0.4817, 0.188], ["B", 0.8052, 0.7614, 0.4453], ["N", 0.8505, 0.7191, 0.922], ["N", 0.2747, 0.9856, 0.3624], ["N", 0.2582, 0.8096, 0.2355], ["Mg", 0.6767, 0.5531, 0.7231], ["B", 0.6342, 0.5075, 0.5174], ["Mg", 0.6321, 0.8436, 0.2224], ["N", 0.262, 0.3796, 0.181], ["Mg", 0.3906, 0.2563, 0.183], ["N", 0.518, 0.2132, 0.7846], ["Mg", 0.5856, 0.9588, 0.434], ["Mg", 0.996, 0.7604, 0.8214], ["Mg", 0.3839, 0.1587, 0.8793], ["O", 0.3688, 0.8107, 0.5583], ["B", 0.4294, 0.7584, 0.4759], ["Mg", 0.845, 0.3874, 0.9557], ["O", 0.2323, 0.5777, 0.615], ["Mg", 0.3821, 0.5246, 0.5508], ["Mg", 0.5418, 0.6427, 0.3635], ["Mg", 0.2501, 0.7534, 0.9148], ["O", 0.9955, 0.9271, 0.031], ["O", 0.3145, 0.1943, 0.5798]]}, "run_times": ["r²SCAN and HSE06 on the channel's crystal in our DFT code (8 atoms): 44 s on 16 vCPUs (Intel Xeon).", "melt, quench and vibrations of the glass with PET-MAD, 6 runs (140 atoms): 2,367 to 2,577 s each on 4 vCPUs (AMD EPYC).", "r²SCAN relaxation of the glass in our DFT code, 6 runs (140 atoms): 240 to 1,076 s each on 16 vCPUs (Intel Xeon).", "levels of the glass in our DFT code, once with HSE06 and twice with dielectric-dependent PBE0, 6 runs (140 atoms): 317 to 1,332 s each on 16 vCPUs (AMD EPYC, Intel Xeon).", "melt and quench of the insulator on the channel with PET-MAD, 10 runs (272 atoms): 751 to 1,370 s each on 16 vCPUs (AMD EPYC, Intel Xeon).", "r²SCAN relaxation of the stack in our DFT code, 10 runs (272 atoms): 506 to 1,845 s each on 16 vCPUs (AMD EPYC, Intel Xeon)."]}